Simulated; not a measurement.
{"material": "amorphous SiO₂/largely crystalline HfO₂ with an oxide layer of 75% Ti and 25% Pm", "family": "dipole layers between amorphous silica and largely crystalline hafnia", "design": {"dopant": "Ti", "codopant": "Pm", "share": 25}, "added_cations_1e14_per_cm2": {"Pm": 1.81, "Ti": 5.44}, "method": "Learned potentials made this structure. NEP89 quenched the two films, and PET-MAD relaxed them, and then, with every mass set to 25 u, melted the middle of the stack at 5000 K, held it at 3200 K for 4.5 ps, cooled it to 1400 K in 9 ps and then to 100 K, and relaxed it. r²SCAN in our DFT code at 500 eV (PAW, Γ point, dipole correction) then relaxed it for up to 12 steps, towards 0.12 eV/Å. Atoms tagged 0 stayed where the potentials put them, and those tagged 2 moved as one body. The undoped stacks' and crystalline oxides' values were calculated beforehand in our DFT code, with the same PAW files. A threshold shift is the vacuum step of a blank, which is the same stack with a layer of HfO₂, less this stack's. The learned potential is poor for open 4f shells, so it melted La in place of Pm, and only the DFT relaxation tells the two apart. There Pm is trivalent, with its 4f electrons held in the core, so their levels are left out of the gap.", "check_against_measurements": "This method missed its check: for six elements, differences between mean shifts were 0.32 V off, where 0.25 was allowed and predicting no change gives 0.44. That supports a large change's direction, and not its size. The other quantities are unchecked. No measured shift was compared for Pm. Measured with Ti alone, in other stacks: about +0.25 V for 1 nm of its oxide (Maeng et al., Applied Physics Letters 96, 082905, 2010).", "limits": "There is no silicon channel, gate metal or fixed charge, and the layer was put at the interface by hand. The potentials have no explicit long-range electrostatics. PET-MAD's energies favour large dipoles more than r²SCAN's do, so it probably exaggerates differences between layers. The slab's free faces can set its gap. The melt's height is fixed by an assumed volume for each oxide, which the added thickness mostly repeats.", "note": "This is one small glass. Its step scatters from glass to glass by 0.6 to 1.2 V, depending on the layer, so only the mean of many is a prediction. A state's shares are as our DFT code divides it among the atoms, and another division would give other shares.", "caution": "Some of these results are doubtful; see the notes after them.", "zero_of_the_shifts": "The blank only adds HfO₂ to HfO₂, which should shift nothing, yet its vacuum step lies 0.26 ± 0.05 V from that of the stack with no layer, for an unknown cause. So the zero of these shifts is unsure by about that much, and those from the blank were mostly more negative than the measured ones. This layer's mean shift is negative from the blank and positive from the stack with no layer, so the calculation doesn't show which way it moves a threshold.", "threshold_shift_of_all_cells_V": {"mean": -0.133, "standard_error": 0.073, "cells": 127, "mean_from_the_stack_with_no_layer": 0.135}, "r2SCAN": {"vacuum_step_hafnia_less_silica_eV": -2.503, "slab_gap_eV": 3.111, "highest_filled_state_shares": {"O": 0.95, "Si": 0.03, "Hf": 0.01, "Ti": 0.0, "Pm": 0.0}, "lowest_empty_state_shares": {"O": 0.2, "Si": 0.0, "Hf": 0.04, "Ti": 0.75, "Pm": 0.0}, "threshold_shift_V": 1.4, "largest_force_left_eV_per_angstrom": 0.073, "dopants": {"Pm": {"effective_coordination_number": 6.02, "oxygen_bond_angstrom": 2.398, "share_of_its_oxygens_on_Si": 0.29, "share_of_its_oxygens_on_Hf": 0.86}, "Ti": {"effective_coordination_number": 4.69, "oxygen_bond_angstrom": 1.894, "share_of_its_oxygens_on_Si": 0.42, "share_of_its_oxygens_on_Hf": 0.62}}, "Si_O_Si_bridges": 39, "oxygens_on_one_Si": 18, "O_O_bonds": 0}, "structure_from_the_learned_potentials": {"cell_angstrom": [10.5, 10.5, 29.0], "elements": "O Si O Si O O Si Si O Si O Si O O O O Si O O O O Si Si O O O Si O O O O O Si O O O O Si O O O O Si O O Si Si Si O O O Si O O Si O O O O O O Si Si O O O O O Si Si Si Si O O O O O Hf O Hf O Hf O O O O Hf O O O Hf O O O Hf Hf O O O O O Hf O O O Hf O O O O O Hf Hf Hf Hf Hf Hf O O Hf O O O O Hf Hf O Hf O O Hf O Hf O O O O Hf Hf Hf O O O O O O O Ti O Pm O O O Ti O O Ti Ti Pm O O O Ti O Ti O O", "tags": "11000111100000111010100001100110101010001001010000001100100111111111110012121112111122121221121111122122122212211212212221221212222211112212121111111111111111111111111", "positions_angstrom": [[2.585, 2.117, 12.105], [9.413, 1.988, 11.175], [5.775, 4.204, 5.591], [0.482, 7.724, 6.234], [7.397, 4.171, 7.6], [2.961, 3.483, 9.933], [5.491, 9.15, 11.1], [0.949, 6.236, 14.088], [10.487, 1.159, 12.107], [7.151, 4.893, 6.154], [1.87, 5.605, 8.469], [2.647, 4.184, 8.48], [4.549, 8.046, 6.492], [10.038, 4.964, 7.465], [6.878, 2.75, 9.639], [7.615, 4.123, 14.269], [6.429, 6.656, 9.833], [0.224, 9.252, 5.69], [7.776, 7.557, 9.544], [6.677, 8.81, 7.605], [5.594, 7.546, 10.928], [1.114, 0.074, 6.142], [10.056, 5.0, 5.834], [2.691, 8.866, 8.395], [0.391, 0.531, 7.51], [9.841, 3.548, 11.289], [3.33, 2.052, 10.641], [0.072, 7.45, 7.809], [1.223, 1.496, 5.361], [10.318, 5.818, 10.044], [4.917, 1.683, 10.878], [8.544, 4.627, 5.33], [2.637, 9.739, 9.809], [0.797, 4.043, 5.354], [5.785, 9.51, 12.668], [3.434, 2.932, 5.645], [6.613, 9.841, 10.074], [5.918, 7.465, 7.123], [4.088, 4.281, 7.744], [10.306, 6.548, 5.352], [3.959, 5.7, 17.743], [8.363, 1.619, 7.695], [0.286, 5.98, 8.49], [8.732, 5.738, 12.25], [2.669, 10.062, 6.195], [7.624, 2.713, 15.078], [9.507, 0.617, 8.318], [7.537, 9.067, 8.95], [5.611, 6.534, 8.415], [2.092, 7.518, 6.182], [8.942, 9.605, 8.422], [4.738, 3.371, 6.548], [1.287, 2.096, 14.649], [9.771, 1.313, 9.748], [7.131, 2.637, 8.085], [1.788, 3.089, 7.607], [0.764, 5.524, 12.597], [5.706, 2.26, 7.318], [6.842, 6.506, 6.186], [6.077, 3.459, 12.259], [3.958, 9.446, 10.701], [8.597, 10.304, 14.341], [6.401, 2.378, 11.132], [6.665, 5.312, 10.612], [2.338, 5.752, 14.856], [2.69, 0.875, 9.69], [1.287, 9.394, 10.706], [1.924, 10.39, 13.413], [2.378, 1.506, 13.576], [10.059, 5.164, 11.533], [1.808, 2.898, 5.97], [3.081, 8.616, 6.83], [9.179, 2.45, 19.577], [2.076, 8.926, 23.666], [10.49, 5.106, 18.0], [5.576, 8.924, 23.662], [2.112, 5.749, 19.863], [0.163, 6.425, 19.545], [8.984, 5.227, 20.001], [3.827, 2.526, 23.228], [2.479, 8.022, 16.386], [3.757, 1.465, 19.552], [3.95, 8.148, 14.298], [5.416, 5.093, 15.748], [3.829, 3.996, 21.837], [7.329, 3.995, 21.846], [5.532, 3.929, 17.437], [2.085, 6.483, 23.611], [1.964, 2.539, 19.622], [0.326, 3.999, 21.85], [7.326, 2.522, 23.233], [7.633, 9.099, 14.862], [5.904, 7.882, 19.247], [9.076, 6.482, 23.618], [4.103, 6.681, 19.529], [8.91, 3.761, 18.091], [10.122, 6.153, 14.988], [1.985, 10.455, 16.107], [3.801, 2.903, 16.616], [2.08, 3.675, 23.658], [7.331, 1.27, 21.647], [5.501, 9.312, 17.758], [3.835, 6.524, 21.652], [0.319, 1.273, 21.652], [7.375, 5.18, 17.781], [5.579, 5.113, 22.134], [0.324, 9.244, 21.853], [7.33, 6.522, 21.656], [9.044, 7.834, 19.995], [3.825, 9.244, 21.846], [9.075, 3.673, 23.666], [4.06, 6.488, 15.762], [2.01, 9.37, 17.921], [3.828, 7.775, 23.239], [0.361, 1.322, 19.463], [0.326, 7.778, 23.246], [9.077, 5.114, 22.142], [2.062, 10.481, 19.835], [5.578, 1.23, 23.598], [7.327, 7.774, 23.242], [3.826, 1.269, 21.646], [9.128, 10.469, 20.019], [7.329, 9.242, 21.848], [5.578, 6.48, 23.612], [6.884, 5.238, 12.621], [0.325, 2.526, 23.236], [4.05, 0.415, 17.768], [5.578, 10.358, 22.129], [0.329, 6.525, 21.661], [9.075, 8.926, 23.67], [2.075, 10.362, 22.135], [5.574, 3.672, 23.659], [7.407, 6.563, 19.425], [0.114, 10.421, 17.946], [9.792, 0.056, 15.418], [5.37, 10.168, 15.745], [2.075, 1.234, 23.603], [9.075, 10.362, 22.136], [7.421, 1.141, 19.513], [2.08, 5.115, 22.136], [6.98, 2.726, 18.401], [9.073, 1.231, 23.609], [0.426, 2.368, 17.521], [5.666, 5.455, 19.998], [7.859, 1.682, 11.592], [6.368, 6.908, 13.823], [5.566, 7.788, 16.394], [9.187, 9.019, 18.576], [8.3, 7.687, 17.693], [2.125, 4.068, 17.842], [9.307, 9.626, 13.018], [3.833, 1.41, 14.268], [3.626, 8.461, 18.708], [0.537, 1.153, 16.089], [0.549, 8.061, 18.466], [1.183, 7.911, 13.799], [2.368, 8.898, 14.771], [0.464, 9.947, 12.28], [7.998, 6.444, 15.642], [7.887, 1.289, 14.293], [8.729, 2.959, 16.253], [7.404, 10.122, 18.143], [5.858, 8.711, 14.322], [6.175, 2.463, 15.886], [4.585, 1.386, 15.89], [4.425, 3.2, 19.009], [5.555, 0.372, 19.977]]}, "structure_after_r2SCAN": {"cell_angstrom": [10.5, 10.5, 29.0], "elements": "O Si O Si O O Si Si O Si O Si O O O O Si O O O O Si Si O O O Si O O O O O Si O O O O Si O O O O Si O O Si Si Si O O O Si O O Si O O O O O O Si Si O O O O O Si Si Si Si O O O O O Hf O Hf O Hf O O O O Hf O O O Hf O O O Hf Hf O O O O O Hf O O O Hf O O O O O Hf Hf Hf Hf Hf Hf O O Hf O O O O Hf Hf O Hf O O Hf O Hf O O O O Hf Hf Hf O O O O O O O Ti O Pm O O O Ti O O Ti Ti Pm O O O Ti O Ti O O", "tags": "11000111100000111010100001100110101010001001010000001100100111111111110012121112111122121221121111122122122212211212212221221212222211112212121111111111111111111111111", "positions_angstrom": [[2.662, 1.987, 11.952], [9.367, 1.958, 11.152], [5.775, 4.204, 5.591], [0.482, 7.724, 6.234], [7.397, 4.171, 7.6], [2.982, 3.496, 9.921], [5.477, 9.161, 11.016], [1.276, 5.899, 13.874], [10.419, 1.199, 12.159], [7.151, 4.893, 6.154], [1.87, 5.605, 8.469], [2.647, 4.184, 8.48], [4.549, 8.046, 6.492], [10.038, 4.964, 7.465], [6.912, 2.806, 9.635], [8.072, 3.616, 13.948], [6.418, 6.657, 9.842], [0.224, 9.252, 5.69], [7.76, 7.571, 9.575], [6.677, 8.81, 7.605], [5.481, 7.568, 10.809], [1.114, 0.074, 6.142], [10.056, 5.0, 5.834], [2.691, 8.866, 8.395], [0.391, 0.531, 7.51], [9.686, 3.536, 11.18], [3.374, 2.024, 10.488], [0.072, 7.45, 7.809], [1.223, 1.496, 5.361], [10.279, 5.815, 10.029], [4.94, 1.597, 10.681], [8.544, 4.627, 5.33], [2.677, 9.789, 9.724], [0.797, 4.043, 5.354], [5.974, 9.476, 12.537], [3.434, 2.932, 5.645], [6.579, 9.874, 10.003], [5.918, 7.465, 7.123], [4.088, 4.281, 7.744], [10.306, 6.548, 5.352], [4.41, 5.344, 17.213], [8.363, 1.619, 7.695], [0.286, 5.98, 8.49], [8.845, 5.707, 12.379], [2.669, 10.062, 6.195], [8.029, 2.208, 14.729], [9.507, 0.617, 8.318], [7.537, 9.067, 8.95], [5.611, 6.534, 8.415], [2.092, 7.518, 6.182], [8.942, 9.605, 8.422], [4.738, 3.371, 6.548], [1.601, 1.847, 14.454], [9.802, 1.26, 9.762], [7.131, 2.637, 8.085], [1.788, 3.089, 7.607], [0.929, 5.24, 12.404], [5.706, 2.26, 7.318], [6.842, 6.506, 6.186], [5.981, 3.3, 12.206], [3.928, 9.529, 10.729], [8.853, 9.831, 13.94], [6.383, 2.272, 11.052], [6.716, 5.34, 10.668], [2.735, 5.412, 14.481], [2.735, 0.9, 9.491], [1.261, 9.461, 10.482], [2.079, 10.162, 13.077], [2.618, 1.221, 13.349], [10.075, 5.102, 11.496], [1.808, 2.898, 5.97], [3.081, 8.616, 6.83], [9.644, 2.099, 19.121], [2.559, 8.521, 23.12], [11.034, 4.729, 17.527], [6.06, 8.519, 23.116], [2.598, 5.363, 19.325], [0.653, 6.064, 19.001], [9.461, 4.853, 19.452], [4.31, 2.122, 22.682], [2.908, 7.709, 15.974], [4.195, 1.12, 19.049], [4.231, 7.961, 13.877], [5.879, 4.702, 15.252], [4.312, 3.591, 21.291], [7.812, 3.59, 21.3], [6.026, 3.667, 17.01], [2.568, 6.078, 23.065], [2.447, 2.204, 19.16], [0.809, 3.594, 21.304], [7.809, 2.117, 22.687], [7.997, 8.559, 14.479], [6.378, 7.508, 18.784], [9.559, 6.077, 23.072], [4.586, 6.328, 18.978], [9.463, 3.363, 17.577], [10.526, 5.758, 14.871], [2.265, 10.145, 15.686], [4.192, 2.625, 16.139], [2.563, 3.27, 23.112], [7.814, 0.865, 21.101], [5.913, 9.014, 17.4], [4.318, 6.119, 21.106], [0.802, 0.868, 21.106], [7.932, 4.822, 17.163], [6.062, 4.708, 21.588], [0.807, 8.84, 21.306], [7.812, 6.118, 21.11], [9.488, 7.462, 19.485], [4.308, 8.839, 21.3], [9.558, 3.269, 23.12], [4.541, 6.161, 15.178], [2.452, 9.044, 17.427], [4.311, 7.37, 22.693], [0.829, 0.99, 18.978], [0.809, 7.373, 22.7], [9.56, 4.71, 21.596], [2.501, 10.138, 19.343], [6.061, 0.826, 23.052], [7.81, 7.37, 22.696], [4.308, 0.864, 21.1], [9.598, 10.103, 19.506], [7.812, 8.837, 21.302], [6.061, 6.075, 23.066], [6.991, 4.945, 12.598], [0.808, 2.122, 22.69], [4.382, 0.086, 17.274], [6.061, 9.953, 21.583], [0.812, 6.12, 21.114], [9.558, 8.521, 23.124], [2.558, 9.957, 21.589], [6.057, 3.267, 23.113], [7.897, 6.179, 18.861], [0.488, 10.124, 17.435], [10.19, -0.396, 14.82], [5.844, 9.898, 15.409], [2.558, 0.83, 23.057], [9.558, 9.957, 21.59], [7.904, 0.803, 18.984], [2.563, 4.71, 21.59], [7.492, 2.448, 17.969], [9.556, 0.826, 23.063], [0.866, 2.106, 17.154], [6.165, 5.044, 19.382], [7.819, 1.584, 11.521], [6.337, 6.574, 13.648], [5.867, 7.514, 16.037], [9.636, 8.662, 18.082], [8.739, 7.328, 17.182], [2.631, 3.722, 17.432], [9.395, 9.299, 12.486], [4.118, 1.003, 13.914], [4.076, 8.144, 18.284], [0.707, 0.846, 15.721], [0.981, 7.757, 18.002], [1.434, 7.556, 13.591], [2.623, 8.634, 14.379], [0.496, 9.997, 12.019], [8.403, 6.204, 15.176], [8.068, 0.753, 13.986], [9.268, 2.216, 15.825], [7.882, 9.777, 17.642], [6.083, 8.538, 14.099], [6.586, 2.108, 15.576], [4.933, 1.117, 15.507], [4.882, 2.829, 18.497], [6.018, -0.028, 19.392]]}, "notes_on_the_results": {"known_limit": "Where our DFT code holds a lanthanide's 4f shell in the core, it uses pslibrary's PAW files with an added f projector. That projector was set by agreement with VASP, so a repeat in VASP isn't wholly independent. "}, "run_times": ["melt and quench of 2 cells with the learned potential PET-MAD, 64 runs (167 atoms): 2,032 to 8,424 s each on 4 vCPUs (AMD EPYC, Intel Xeon).", "r²SCAN relaxation in our DFT code, 128 runs (167 atoms): 123 to 1,285 s each on 16 vCPUs (AMD EPYC, Intel Xeon).", "HSE06 single point in our DFT code, 4 runs (167 atoms): 502 to 1,219 s each on 16 vCPUs (AMD EPYC, Intel Xeon)."]}